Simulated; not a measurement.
{"fragment": "Cl", "formula": "Cl", "face": "TiN(100)", "about": "Part of a network of reactions for the thermal atomic layer deposition of TiN on itself. The slab was cut from the crystal at rev-vdW-DF2's lattice (a = 4.230 Å), and is 6.4 Å thick, with its lowest 50% of atoms held and N and Ti outermost. In rev-vdW-DF2 it had the lowest surface energy of 6 endings with the film's own formula, of 6 low-index faces that aren't polar, each in its smallest cell. In rev-vdW-DF2's tests of this slab with Cl, CO and an adatom, a finer k-mesh than the energies' moved an energy of adsorption by up to 0.03 eV (1.4%), a wider cell (where the site was the same) by 0.010 eV (0.5%), and more held layers by 0.12 eV (6.2%), where the percentages are of those energies' mean size. Its low work function can bring the program's warning of density in the vacuum, but 7.5 Å more vacuum moved the energies of NH₃, NH₂ and Br by under 0.001 eV (0.1% of their binding). Vibrations are taken on a rigid slab, so by the reduced mass the stretch of a bond to one of its N, other than H's, can be a quarter or more too low.", "method": "Plane-wave PAW DFT. rev-vdW-DF2 made the structures and vibrations, from starts that learned potentials proposed, and r²SCAN+rVV10, optB88-vdW and RPBE are single points on those structures. optB88-vdW is close kin to rev-vdW-DF2, so their agreement shows little, and RPBE has no dispersion, so it binds large fragments too weakly. A star marks what is adsorbed. Each fragment is alone in its cell on a clean face, where a film that grows is crowded and rough. Energies are electronic, with no zero-point energy unless they say so. The slab is Ti48N48, with its lowest 48 atoms held, in a cell of 1.07 nm² by 22.5 Å, with a dipole correction. Its k-mesh is 2×2 shifted for structures and 3×3 for energies, which are extrapolated from a Gaussian smearing of 0.2 eV. Each energy had a search for lower electronic states. rev-vdW-DF2's also tested for a magnet, and the other methods have spin only where it found one. Free molecules and solids were relaxed in rev-vdW-DF2 too, in cells and meshes of their own, and each method has one cutoff for them and the slab. Atoms count as bonded within 1.22 times the sum of their covalent radii plus 0.1 Å, and hollows of different stacking aren't told apart. Wavenumbers are with the slab held still, so by the reduced mass the stretch of a bond to one of its atoms is too low, by up to about half where that atom is much the lighter.", "search": "The learned potential PET-MAD relaxed 32 starts, which were made by docking it at random sites. Another learned potential relaxed 48 more starts. DFT relaxed 2 of the proposed structures.", "known_errors": ["Against 9 binding energies of H, O and small molecules on Ru, Rh and Ir, derived from measurements, the mean absolute error was 0.33 eV (29% of the mean size) in rev-vdW-DF2, 0.49 (43%) in r²SCAN+rVV10, 0.33 (29%) in optB88-vdW and 0.29 (25%) in RPBE. In rev-vdW-DF2, all of them were too strong. RPBE's error is mostly that of NH₃ and two alkanes, which it binds too weakly or not at all. In rev-vdW-DF2, 7 differences between them of over 0.2 eV (0.61 on average) were 25% off, and 100% had the right sign. So rev-vdW-DF2 missed our pass mark (0.2 eV and 25%, with differences under 50% off and 85% right in sign). Trends between faces are barely tested. No measured case had a halogen, a precursor or a large ligand, or was on Mo or a compound.", "A random 75 early fragments were searched again, about three times as hard and from another seed. In rev-vdW-DF2 that found a state over 0.1 eV lower (3% of a mean formation energy) in 6 of them, by at most 0.8 eV. The larger ones among them had had about 50 to 65 starts on PET-MAD, where later ones have 112."], "adsorption_energy_eV": {"reaction": "Cl(g) → Cl*", "unpaired_electrons_in_the_gas": 1, "rev-vdW-DF2": -3.96, "r²SCAN+rVV10": -4.2, "optB88-vdW": -4.01, "RPBE": -3.62, "range": "0.58 eV, 15% of their mean size (0.24 eV without RPBE)", "signs": "agree"}, "formation_energy_eV": {"reaction": "HCl(g) → Cl* + 0.5 H2(g)", "rev-vdW-DF2": -1.68, "r²SCAN+rVV10": -1.93, "optB88-vdW": -1.81, "RPBE": -1.42, "range": "0.51 eV, 30% of their mean size (0.25 eV without RPBE)", "signs": "agree"}, "desorption": {"about": "Whole, by detailed balance with an ideal gas, assuming that every collision sticks with no barrier, on 15 sites a nm². It may react sooner. The adsorbate's atoms vibrate harmonically on a rigid slab, with imaginary modes and those under 50 cm⁻¹ raised to that, which understates the entropy of what is loosely bound.", "°C": [200, 300, 400], "rev-vdW-DF2_zero_point_change_on_adsorbing_eV": 0.03, "free_energy_of_adsorption_at_10_Pa_eV": {"rev-vdW-DF2": [-2.99, -2.78, -2.58], "r²SCAN+rVV10": [-3.23, -3.03, -2.83], "optB88-vdW": [-3.04, -2.84, -2.64], "RPBE": [-2.64, -2.44, -2.24]}, "log10_rate_constant_per_s": {"rev-vdW-DF2": [-27.7, -20.4, -15.3], "r²SCAN+rVV10": [-30.2, -22.5, -17.1], "optB88-vdW": [-28.2, -20.9, -15.7], "RPBE": [-24.0, -17.4, -12.7], "range": [6.2, 5.1, 4.4], "range_without_RPBE": [2.5, 2.1, 1.8]}}, "in_rev-vdW-DF2": {"bonded": "Cl to 1 Ti", "bonds_to_the_slab_Å": {"Cl1–Ti(s)": [2.36]}, "bader_charge_e": -0.68, "work_function_eV": {"clean": 3.17, "with_it": 4.11}, "d_band_centre_of_the_bonded_atoms_when_clean_eV": 0.79, "largest_move_of_a_slab_atom_Å": 0.22, "wavenumbers_cm-1": "79 80 255", "structure_Å": "Cl1 0.00 0.00 2.43; Ti(s) 0.00 0.00 0.07"}, "run_times": ["a search for a fragment's poses with the learned potential PET-MAD (97 atoms): 59 s on 16 vCPUs (AMD EPYC).", "relaxations with a learned potential, and not DFT (97 atoms): 3 s on one shared H100.", "rev-vdW-DF2 relaxation of a slab, 3 runs (96 to 97 atoms): 39 to 141 s each on 16 vCPUs (AMD EPYC, Intel Xeon).", "rev-vdW-DF2 single point on a slab, with a search for lower electronic states, 3 runs (96 to 97 atoms): 50 to 317 s each on 16 vCPUs (AMD EPYC, Intel Xeon).", "r²SCAN+rVV10 single point on a slab, with a search for lower electronic states, 2 runs (96 to 97 atoms): 111 to 131 s each on 16 vCPUs (AMD EPYC).", "optB88-vdW single point on a slab, with a search for lower electronic states, 2 runs (96 to 97 atoms): 55 to 105 s each on 16 vCPUs (AMD EPYC, Intel Xeon).", "RPBE single point on a slab, with a search for lower electronic states, 2 runs (96 to 97 atoms): 47 to 135 s each on 16 vCPUs (Intel Xeon).", "rev-vdW-DF2 force constants of an adsorbate by finite differences in the DFT code (97 atoms): 95 s on 16 vCPUs (AMD EPYC)."]}